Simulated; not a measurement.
{"formula": "BaLaI4", "space_group": "C2/c", "property": "optical response and colour of a metal", "method": {"name": "r²SCAN+rVV10", "program": "dft", "known_error": "In our tests on 21 metals, its reflectance near 633 nm missed the measured one by 4 percentage points in the median, but by 19 to 28 in copper, TiN and AuAl₂, and in an earlier test by 38 in VN."}, "notes": ["The spectrum is that of independent particles, without local fields or spin–orbit coupling. The free electrons' damping isn't calculated, but taken as 0.1 eV. The transitions between bands are smeared by 0.1 eV, and their lifetimes, which would smooth peaks and dips, are left out.", "A reflectance is a flat surface's at normal incidence, and the colour is that of its mirror reflection in daylight. They and ε are means over polarisations. The film is free-standing and has that mean ε, and the sunlight is AM1.5G. The sphere is far smaller than the wavelength, and a value for a range is a mean over photon energy. The dip is the lowest clear local minimum from 390 to 750 nm, and its place is only rough.", "The lowest plasmon is taken as the first energy at which ε₁ rises through zero with an ε₂ under 2, or under 5 if that zero is sharp. The strongest peak of energy loss can lie far higher."], "caution": "The crystal's structure or ground state is in some doubt; see the notes after the results.", "structure": {"cell": {"a": 10.37, "b": 15.08, "c": 7.447, "beta": 122.63}, "sites": [["Ba", "4e", 0, 0.1349, 0.25], ["La", "4e", 0, 0.4989, 0.25], ["I", "8f", 0.1168, 0.3241, 0.5892], ["I", "8f", 0.2019, 0.064, 0.7791]], "relaxed_in": "r²SCAN+rVV10", "starting_structure": "a measured one from the Crystallography Open Database"}, "values": {"unscreened_plasma_energy_of_free_electrons_eV": 1.53, "least_unscreened_plasma_energy_over_polarisations_eV": 0.08, "polarisation_of_plasmon_and_onset": "in the direction in which the crystal conducts best", "lowest_plasmon_eV": 1.02, "interband_onset_eV": 0.35, "width_of_clear_window_above_plasmon_eV": 0.12, "reflectance_percent": {"450 nm": 12, "550 nm": 12, "633 nm": 14, "650 nm": 15}, "permittivity_at_633_nm": {"ε1": 3.4, "ε2": 1.5}, "dip_in_reflectance": {"wavelength_nm": 480, "reflectance_percent": 11}, "interband_ε2": {"0.5 eV": 1.1, "0.75 eV": 0.78, "1 eV": 0.69, "1.25 eV": 1.3, "1.5 eV": 2.5, "2 eV": 1.4, "3 eV": 0.24, "5 eV": 5.6}, "colour_CIELAB": {"L*": 42, "a*": 3, "b*": 0, "C*": 3}, "sunlight_absorbed_by_an_opaque_piece_percent": 82, "daylight_through_a_10_nm_film_percent": 89, "width_of_hyperbolic_range_eV": 0.65, "absorption_of_a_small_sphere_in_water_um2_per_um3": {"400 to 700 nm": 4.3, "700 to 1350 nm": 5.2}, "mean_interband_ε2_from_800_to_2500_nm": 1.2}, "ground_state": {"method": "r²SCAN+rVV10", "program": "dft", "energy_above_hull_meV_per_atom": 0, "magnetic_order": "none"}, "notes_on_the_results": {"notes": ["The free electrons' plasma energy is 1.53 eV (2.6 along c, 0.1 perpendicular to the bc plane and 0.1 along b). The plasmon is given for light polarised in the direction in which the crystal conducts best. With the transitions between bands, the lowest plasmon lies at 1.02 eV, where that polarisation's ε₁ rises through zero and ε₂, with the free electrons' part, is 1.2.", "Up to 8 eV, the mean ε₂ of the transitions between bands has local peaks of 2.5 at 1.5 eV and 8.6 at 6.2 eV. For light polarised in the direction in which the crystal conducts best, the ε₂ of the transitions between bands first reaches 1 at 0.35 eV. It stays under 1 from the plasmon up to 1.13 eV, which is a clear window of 0.12 eV.", "Between 0.5 and 5 eV, a small sphere of it in water absorbs with its most prominent peak at 0.87 eV, where its cross-section for each volume is 20 μm² per μm³ and ε is −3.3 + 1.6i for the polarisation that absorbs most. The sphere's plasmon needs ε₁ near −3.5 and a small ε₂.", "From 0.3 eV, the lowest energy that is looked at, to 0.95 eV the crystal is hyperbolic: ε₁ is negative for one polarisation and positive for another, and in both larger in size than ε₂. The loss matters least at 0.59 eV, where ε is −15 + 4.5i along c and 5.3 + 0.59i along b. Its upper end is set by the negative ε₁, and just beyond it ε is −1.2 + 1.3i along c.", "Its free electrons move almost only along one direction. Such a metal often opens a gap by a Peierls distortion, which needs a larger cell or less symmetry than the relaxation allows. r²SCAN+rVV10 misplaces the f levels of La, so the transitions from or to them are unreliable.", "The remaining notes are on the crystal's structure and ground state.", "The ground state's bands, in r²SCAN+rVV10, touch or overlap only slightly, and that functional can close a real gap."]}, "run_times": {"this_property": ["r²SCAN+rVV10 single point with independent-particle optics (12 atoms, 120 k-points, 162 empty bands): 2.8 h on 16 vCPUs (AMD EPYC)."]}}